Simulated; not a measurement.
{"step": "(Cp)* → cyclo[CCHCHCHCH]* + H*", "abbreviations": {"Cp": "cyclopentadienyl, C5H5"}, "face": "Ru(10-15)", "about": "Part of a network of reactions for the thermal atomic layer deposition of Ru on itself. The slab was cut from the crystal at rev-vdW-DF2's lattice (a = 2.711, c = 4.276 Å), and is 7.2 Å thick, with its lowest 50% of atoms held. It has narrow (0001) terraces, between steps of both close-packed sorts. In rev-vdW-DF2's tests of this slab with Cl, CO and an adatom, a finer k-mesh than the energies' moved an energy of adsorption by up to 0.01 eV (0.6%), a wider cell (where the site was the same) by 0.01 eV (0.6%), and more held layers by 0.13 eV (7.0%), where the percentages are of those energies' mean size.", "method": "Plane-wave PAW DFT in our DFT code. rev-vdW-DF2 made the structures and vibrations, from starts that learned potentials proposed, and r²SCAN+rVV10, optB88-vdW and RPBE are single points on those structures. optB88-vdW is close kin to rev-vdW-DF2, so their agreement shows little, and RPBE has no dispersion, so it binds large fragments too weakly. A star marks what is adsorbed. Each fragment is alone in its cell on a clean face, where a film that grows is crowded and rough. Energies are electronic, with no zero-point energy unless they say so. The slab is Ru80, with its lowest 40 atoms held, in a cell of 1.35 nm² by 25 Å, with a dipole correction. Its k-mesh is 2×2 shifted for structures and 3×3 for energies, which are extrapolated from a Gaussian smearing of 0.2 eV. Each energy had a search for lower electronic states. rev-vdW-DF2's also tested for a magnet, and the other methods have spin only where it found one. Wavenumbers are with the slab held still, so by the reduced mass the stretch of a bond to one of its atoms is too low, by up to about half where that atom is much the lighter. Reactants and products are each at their lowest found, and apart, from runs that aren't among those timed here. Atoms count as bonded within 1.22 times the sum of their covalent radii plus 0.1 Å, and hollows of different stacking aren't told apart.", "search": "The learned potential PET-MAD began 18 scans and 40 guesses with the bonds half made, and refined the lowest, which it also tried at 24 other places. Another learned potential climbed from 32 copies of the lowest tops. DFT tried 2 of the lowest paths, and a lower one may exist. Moves between sites and conformers are taken to be faster than the step. One calculator jumped between all these structures, which is the likely cause of any warning on its trajectory's energy.", "known_errors": ["Against 15 barriers of small molecules on Ru, Rh, Ir and NiAl, derived from measurements (three are those of functionals that match molecular beams, one of them RPBE), the mean absolute error was 0.41 eV (46% of the mean size) in rev-vdW-DF2, 0.50 (55%) in r²SCAN+rVV10, 0.35 (39%) in optB88-vdW and 0.16 (18%) in RPBE. On average rev-vdW-DF2 put the 7 from the gas 0.56 eV (77%) too low, the 5 splittings on the surface 0.29 eV (31%) too low and the 3 recombinations 0.28 eV (22%) too high. In rev-vdW-DF2, 29 differences between them of over 0.2 eV (0.87 on average) were 58% off, and 86% had the right sign. So rev-vdW-DF2 missed our pass mark (0.2 eV and 25%, with differences under 50% off and 85% right in sign). RPBE met it. Trends between faces are barely tested. No measured case had a halogen, a precursor or a large ligand, or was on Mo or a silicide.", "A random 162 steps were searched again on PET-MAD alone, about three times as hard and from another seed. In rev-vdW-DF2 its top was over 0.1 eV lower (about 14% of a typical barrier) in 24, and that much higher in 11. Only 10 of the lower ones were converged saddles that lead to the products, and those were at most 0.5 eV lower.", "As a test of the program alone, VASP made r²SCAN+rVV10 single points on the same structures for 1099 steps of smaller fragments without spin. Its barriers differed from our DFT code's by a mean 0.004 eV (0.6% of their mean size), and by at most 0.03."], "outcome": "The top is a saddle that was converged on DFT's forces, with a negative curvature along its mode. DFT relaxations from its two sides gave the structures before and after it. Those could stop at 0.05 eV/Å, so either may be a shelf and no true minimum.", "top_above_the_reactants_eV": {"rev-vdW-DF2": 0.4, "r²SCAN+rVV10": 0.29, "optB88-vdW": 0.54, "RPBE": 0.71, "range": "0.42 eV, 87% of their mean size (0.25 eV without RPBE)"}, "reaction_energy_eV": {"rev-vdW-DF2": -0.31, "r²SCAN+rVV10": -0.48, "optB88-vdW": -0.2, "RPBE": -0.02, "range": "0.46 eV, 182% of their mean size (0.28 eV without RPBE)", "signs": "too near zero to tell"}, "rates": {"about": "By transition-state theory, at kT/h over the highest in free energy of the top and the two sides, with no tunnelling, diffusion or count of equivalent paths. Where two fragments meet, a constant is per site, and is to be multiplied by both coverages. The adsorbate's atoms vibrate harmonically on a rigid slab, with imaginary modes and those under 50 cm⁻¹ raised to that, which understates the entropy of what is loosely bound.", "°C": [200, 300, 400], "forward": {"rev-vdW-DF2_zero_point_change_to_the_top_eV": -0.19, "rev-vdW-DF2_prefactor_over_the_top_at_300_°C_per_s": "5.1e+12", "log10_rate_constant_per_s": {"rev-vdW-DF2": [10.3, 10.8, 11.2], "r²SCAN+rVV10": [11.5, 11.8, 12.0], "optB88-vdW": [8.9, 9.6, 10.1], "RPBE": [7.0, 8.1, 8.8], "range": [4.5, 3.7, 3.2], "range_without_RPBE": [2.6, 2.2, 1.9]}}, "backward": {"rev-vdW-DF2_zero_point_change_to_the_top_eV": -0.02, "rev-vdW-DF2_prefactor_over_the_top_at_300_°C_per_s": "8.3e+12", "log10_rate_constant_per_s": {"rev-vdW-DF2": [5.4, 6.8, 7.7], "r²SCAN+rVV10": [4.9, 6.3, 7.3], "optB88-vdW": [5.2, 6.6, 7.6], "RPBE": [5.3, 6.7, 7.6], "range": [0.5, 0.5, 0.4], "range_without_RPBE": [0.5, 0.5, 0.4]}}}, "in_rev-vdW-DF2": {"apart": {"(Cp)*": "C to 1 Ru (×4); C to 2 Ru", "cyclo[CCHCHCHCH]*": "C to 3 Ru; C to 2 Ru (×2); C to 1 Ru (×2)", "H*": "H to 2 Ru"}, "along_the_path": {"before": {"eV_against_the_top_on_the_structures_mesh": -0.13, "parting_C7–H8_Å": 1.18, "bonded": "C to 1 Ru (×2); C to 2 Ru (×2); C to 3 Ru; H to 1 Ru"}, "top": {"eV_against_the_top_on_the_structures_mesh": 0.0, "parting_C7–H8_Å": 1.52, "bonded": "C to 1 Ru (×2); C to 2 Ru (×2); C to 3 Ru; H to 1 Ru"}, "after": {"eV_against_the_top_on_the_structures_mesh": -0.64, "parting_C7–H8_Å": 2.93, "bonded": "C to 1 Ru (×2); C to 2 Ru (×2); C to 3 Ru; H to 3 Ru"}}, "at_the_top": {"bonds_to_the_slab_Å": {"C1–Ru(s)": [2.15], "C3–Ru(s)": [2.15], "C5–Ru(s)": [2.4, 2.46], "C7–Ru(s)": [2.05, 2.44, 2.44], "H8–Ru(s)": [1.68], "C9–Ru(s)": [2.4, 2.46]}, "own_bonds_Å": {"C1–C3": 1.46, "C3–C5": 1.46, "C5–C7": 1.47, "C1–C9": 1.46, "C7–C9": 1.47}, "bader_charge_e": -0.64, "bader_charges_e": {"C1": -0.14, "C3": -0.14, "C5": -0.16, "C7": -0.25, "C9": -0.16}, "work_function_eV": {"clean": 4.87, "with_it": 4.45}, "d_band_centre_of_the_bonded_atoms_when_clean_eV": -1.45, "largest_move_of_a_slab_atom_Å": 0.14, "wavenumbers_cm-1": "816i 97 172 220 263 287 377 475 560 561 700 714 745 766 825 833 929 963 988 1022 1100 1217 1232 1281 1305 1778 3038 3050 3064 3065", "structure_Å": "C1 0.00 0.00 1.67; H2 0.51 -0.53 2.48; C3 -0.16 1.45 1.67; H4 0.22 2.08 2.48; C5 -1.38 1.77 0.93; H6 -1.97 2.66 1.16; C7 -1.99 0.51 0.48; H8 -3.40 0.36 1.01; C9 -1.12 -0.58 0.93; H10 -1.50 -1.57 1.17; Ru(s) 1.11 -0.51 -0.10; Ru(s) 0.82 2.16 -0.10; Ru(s) -1.56 1.93 -1.46; Ru(s) -1.27 -0.79 -1.46; Ru(s) -3.70 0.32 -0.65"}}, "run_times": ["a search for a fragment's poses with the learned potential PET-MAD (90 atoms): 743 s on 16 vCPUs (AMD EPYC).", "a search for a step's saddles with the learned potential PET-MAD (90 atoms): 770 s on 16 vCPUs (Intel Xeon).", "rev-vdW-DF2 search for a saddle and its ends in our DFT code, with the learned potential PET-MAD choosing the steps (90 atoms): 689 s on 16 vCPUs (AMD EPYC).", "rev-vdW-DF2 relaxation of a slab in our DFT code (80 atoms): 45 s on 16 vCPUs (AMD EPYC).", "rev-vdW-DF2 single point on a slab in our DFT code, with a search for lower electronic states, 3 runs (80 to 90 atoms): 31 to 837 s each on 16 vCPUs (AMD EPYC, Intel Xeon).", "r²SCAN+rVV10 single point on a slab in our DFT code, with a search for lower electronic states, 2 runs (80 to 90 atoms): 170 to 988 s each on 16 vCPUs (AMD EPYC, Intel Xeon).", "optB88-vdW single point on a slab in our DFT code, with a search for lower electronic states, 2 runs (80 to 90 atoms): 45 to 67 s each on 16 vCPUs (AMD EPYC).", "RPBE single point on a slab in our DFT code, with a search for lower electronic states, 2 runs (80 to 90 atoms): 39 to 48 s each on 16 vCPUs (AMD EPYC).", "searches for saddles and their ends with a learned potential, and not DFT (90 atoms): 15 s on one shared H100.", "rev-vdW-DF2 force constants of an adsorbate by finite differences in our DFT code, 2 runs (90 atoms): 622 to 1,044 s each on 16 vCPUs (AMD EPYC)."]}